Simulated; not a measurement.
{"formula": "SrCa3IrO6", "space_group": "C2", "property": "lattice thermal conductivity", "of": {"temperature_K": 600}, "method": {"name": "the phonons' Boltzmann equation with three-phonon, four-phonon and isotope scattering but none by spins, and wave-like tunnelling between branches, on forces from r²SCAN", "program": "The DFT code, phono3py 4.13 and FourPhonon 1.3, with our own scripts for the force constants", "known_error": "Our test against measurement left out runs that failed such a check."}, "notes": ["Sr and Ca are ordered here on sites with like surroundings, over which a real sample may mix them at random. The conductivity is the ordered model's. Scattering by disorder is left out, so the disordered alloy's may be several times lower, above all where it mixes unlike masses.", "The forces are those of the antiferromagnetic state that was calculated, at 0 K. Heat that the spins carry is left out, and so is their scattering of phonons. That scattering would lower the lattice's part, above all where the spins are disordered. In our test at 300 K, MnF₂, MnO and MnTe, and NiO and Fe₂O₃ with a U, came out at 0.7 to 1.4 times their measured conductivities, but Cr₂O₃ at 3.4 times.", "An element's sites are numbered in the order in which the structure lists them.", "Wavevectors q are in the reciprocal axes of the conventional cell.", "The values leave out spin–orbit coupling.", "The remaining notes are on the crystal's structure and ground state.", "The magnetic orders were compared without spin–orbit coupling, which is strong on Ir, and can change which is lowest.", "r²SCAN can choose the wrong magnetic order, or give one to a crystal that really has none."], "caution": "Some of these results are doubtful; see the notes after them.", "structure": {"cell": {"a": 9.153, "b": 9.657, "c": 6.613, "beta": 90.58}, "sites": [["Sr", "4c", 0.1855, 0, 0.1335], ["Ca", "2a", 0, 0.3285, 0], ["Ca", "2a", 0, 0.6819, 0], ["Ca", "2b", 0, 0.1802, 0.5], ["Ca", "2b", 0, 0.5343, 0.5], ["Ca", "4c", 0.1826, 0.8577, 0.6359], ["Ir", "4c", 0.2469, 0.6812, 0.2536], ["O", "4c", 0.0639, 0.79, 0.3059], ["O", "4c", 0.0719, 0.0693, 0.7936], ["O", "4c", 0.1236, 0.5092, 0.1778], ["O", "4c", 0.1289, 0.3501, 0.6674], ["O", "4c", 0.2429, 0.751, 0.9609], ["O", "4c", 0.2484, 0.1201, 0.4559]], "relaxed_in": "r²SCAN", "starting_structure": "a calculated one from the Materials Project"}, "values": {"conductivity_W_per_m_K": null}, "ground_state": {"method": "r²SCAN", "program": "dft", "energy_above_hull_meV_per_atom": 31, "magnetic_order": "antiferromagnetic", "kind_of_order_is_decided_in_this_method": false}, "notes_on_the_results": {"notes": ["The conductivity isn't settled, since the fitted force constants miss the cubic forces by 30.1%, where the limit is 25%. That is a failure of the fit, which in a magnet or a metal can come of the electrons changing their state as the atoms move.", "The solution itself came to 1.97 W/(m K), as a mean over directions. That and the figures below may be far off, and count as no values. The force constants were fitted to the forces in 68 randomly displaced supercells, without the long-range forces of Born charges, for which the crystal's gap in r²SCAN is too narrow.", "By direction, the solution came to 2.17 W/(m K) along a, 1.75 along b and 1.99 along c, and its principal values are 1.70, 1.75 and 2.47. The lowest lies 38° from c.", "The heat capacity is 2.96 MJ/(m³ K). In displacements as large as classical thermal motion's, the cubic forces are 23% of the harmonic ones. The strongest bonds set that figure, which says little of a loosely held atom. Over all the modes, most of which carry little heat, the phonons' widths are on average 5.0% of their frequencies. Four-phonon collisions make 12% of the scattering of those that carry the heat.", "Half of the heat is carried by phonons below 64 cm⁻¹, and nine tenths below 143, in a spectrum that reaches 634. Half is carried by free paths of over 12 nm, in modes that hold 0.59% of the heat capacity. Half is carried by phonons that are faster than 3.1 km/s, and half by those that live longer than 3.1 ps. These medians follow whichever modes still carry the heat, so more scattering can raise them.", "By frequency, in steps of 50 cm⁻¹ from zero, the shares of the heat are 35, 44, 11, 2, 1 and 1%, with 5% above 300. By branch, counted from the lowest at each wavevector, the first 6 carry 21, 25, 30, 6, 4 and 2%, and the other 60 together 12%.", "These are the 8 modes with the largest shares of the heat on this mesh of 250 wavevectors, each with its number of equivalent wavevectors, its frequency, speed and lifetime, and their joint share: branch 3 at q = (1/5, 0, 0), ×2, 45 cm⁻¹, 6.2 km/s, 9.2 ps, 4.6%; branch 3 at q = (0, 1/5, 0), ×2, 36 cm⁻¹, 5.1 km/s, 13 ps, 4.2%; branch 3 at q = (1/5, 1/5, 0), ×4, 59 cm⁻¹, 5.6 km/s, 4.3 ps, 3.1%; branch 3 at q = (0, 1/5, 1/5), ×4, 68 cm⁻¹, 5.3 km/s, 3.5 ps, 2.9%; branch 2 at q = (1/5, 1/5, 0), ×4, 33 cm⁻¹, 3.3 km/s, 11 ps, 2.8%; branch 3 at q = (0, 0, 1/5), ×2, 61 cm⁻¹, 5.7 km/s, 4.3 ps, 2.8%; branch 3 at q = (1/5, 1/5, 1/5), ×4, 86 cm⁻¹, 5.5 km/s, 2.6 ps, 1.9%; branch 2 at q = (0, 1/5, 1/5), ×4, 42 cm⁻¹, 3.4 km/s, 5.7 ps, 1.9%. The modes nearest Γ also stand for the longer waves that the mesh misses, so their shares, and those of the lowest frequencies, depend on the mesh.", "It would be 10% higher without four-phonon scattering, the same with one isotope of each element, and the same by relaxation times. Tunnelling between modes gives 31% of it, or 0.60 W/(m K), which is left out of the shares of the heat above. Our own correction for the longest sound waves, which phono3py's mesh samples poorly, gives 12% of the conductivity. In grains of 100 nm, whose walls scatter every phonon, it is 1.76 W/(m K), or 89% as much. That includes 0.60 W/(m K) of tunnelling, which was calculated again with the walls' scattering added to the modes' widths. Of the heat in those grains, tunnelling aside, half is carried below 68 cm⁻¹ and nine tenths below 172, and the lowest three branches carry 73%. With tunnelling, the conductivity within such a grain is 1.93 W/(m K) along a, 1.54 along b and 1.81 along c. Tunnelling isn't calculated again for the mean values without four-phonon scattering and with one isotope of each element, but is held at 0.60 W/(m K).", "By the fitted force constants, the lowest optical mode at Γ is 108 cm⁻¹, with 46% of its kinetic energy on Ca (16% on Ca2 and 12% on Ca3), 25% on O, 16% on Sr and 12% on Ir; and the lowest mode of the waves that double the cell, at q = (1/2, 1/2, 0), is 60 cm⁻¹, with 32% of its kinetic energy on Ir, 23% on O, 23% on Sr and 22% on Ca. A mode can be low because its atoms are heavy, so these shares needn't show which atom is held most loosely.", "At 600 K its phonons are strongly damped. Heat then also shifts their frequencies, which is left out, and can change the value by a third or more.", "A separate calculation of its harmonic spectrum, by frozen waves, found no imaginary mode at its own wavevectors.", "The remaining notes are on the crystal's structure and ground state.", "The ground state's band edges weren't searched for again with spin–orbit coupling, so its gap with that may be too wide.", "Without a U, the gap in r²SCAN of a compound with moments on an open d shell can be several times too narrow."]}, "run_times": {"this_property": ["Drawing of randomly displaced supercells: 6 s on 4 vCPUs (AMD EPYC).", "r²SCAN single point, 71 runs (spin-polarised): from 3.3 min (132 atoms, 18 k-points) to 42 min (176 atoms, 18 k-points) on 16 vCPUs, summing to 18 h.", "r²SCAN single point, 3 runs (spin-polarised): from 15 min to 26 min (both of those: 220 atoms, 12 k-points) on 32 vCPUs (Intel Xeon), summing to 58 min.", "phono3py and FourPhonon, phonon Boltzmann transport with three-phonon scattering and randomly sampled four-phonon processes, after a fit of force constants to given forces (22 atoms, 250 three-phonon q-points): 13 min on 16 vCPUs (AMD EPYC).", "Together these used 328 vCPU-hours."]}}